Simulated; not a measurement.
{"formula": "Bi2W3O10(TeO3)2", "space_group": "C2/c", "property": "electric field gradients and quadrupole couplings", "method": {"name": "r²SCAN", "program": "dft", "known_error": "In our tests on 74 crystals, 83 quadrupole couplings of various elements lay typically 10% from the measured ones, and within 25% four times in five, though small ones can be far off."}, "notes": ["The gradients are for atoms at rest. Vzz is the tensor's principal value of largest size. A coupling is the size of eQVzz/h, for the isotope's tabulated quadrupole moment Q (Stone, IAEA, INDC(NDS)-0833, 2021, and for Bi arXiv:2503.19488). A site's number counts its element's sites in the structure's order. The gradients are calculated with harder PAW data than usual, which can change the gradients at elements other than Bi by about a tenth.", "Spin–orbit coupling is left out, which can move the gradients at and beside Bi, W and Te. In our tests it moved some heavy elements' by next to nothing, and Bi's in Bi₂Se₃ by over half.", "The remaining notes are on the crystal's structure and ground state.", "With spin–orbit coupling a gap in r²SCAN is usually too narrow, so it needn't be nearer the real one than the gap without."], "caution": "Some of these results are doubtful; see the notes after them.", "structure": {"cell": {"a": 21.457, "b": 5.57, "c": 12.953, "beta": 124.2}, "sites": [["Bi", "8f", 0.2227, 0.1726, 0.3443], ["W", "4e", 0, 0.3605, 0.25], ["W", "8f", 0.1276, 0.145, 0.9646], ["Te", "8f", 0.0936, 0.303, 0.6555], ["O", "8f", 0.0436, 0.343, 0.8763], ["O", "8f", 0.0476, 0.1548, 0.3753], ["O", "8f", 0.0848, 0.4173, 0.2391], ["O", "8f", 0.1202, 0.111, 0.794], ["O", "8f", 0.1256, 0.0644, 0.0971], ["O", "8f", 0.1964, 0.3722, 0.0295], ["O", "8f", 0.1925, 0.3943, 0.7183], ["O", "8f", 0.1953, 0.1145, 0.4909]], "relaxed_in": "r²SCAN", "starting_structure": "a calculated one from the Materials Project"}, "values": {"sites": {"Bi": {"Vzz_1e21_V_per_m2": -27.0, "asymmetry": 0.94, "Vzz_axis": "at 22° to its shortest bond (to O)", "isotope": "209Bi", "quadrupole_coupling_size_MHz": 276, "highest_NQR_line_MHz": 42.5}, "W1": {"Vzz_1e21_V_per_m2": -4.53, "asymmetry": 0.77}, "W2": {"Vzz_1e21_V_per_m2": -26.6, "asymmetry": 0.38}, "Te": {"Vzz_1e21_V_per_m2": -53.1, "asymmetry": 0.48}, "O1": {"Vzz_1e21_V_per_m2": 3.61, "asymmetry": 0.94, "isotope": "17O", "quadrupole_coupling_size_MHz": 2.23, "highest_NQR_line_MHz": 0.596}, "O2": {"Vzz_1e21_V_per_m2": -2.5, "asymmetry": 0.92, "isotope": "17O", "quadrupole_coupling_size_MHz": 1.55, "highest_NQR_line_MHz": 0.415}, "O3": {"Vzz_1e21_V_per_m2": 7.36, "asymmetry": 0.77, "isotope": "17O", "quadrupole_coupling_size_MHz": 4.56, "highest_NQR_line_MHz": 1.25}, "O4": {"Vzz_1e21_V_per_m2": 11.7, "asymmetry": 0.45, "isotope": "17O", "quadrupole_coupling_size_MHz": 7.24, "highest_NQR_line_MHz": 2.09}, "O5": {"Vzz_1e21_V_per_m2": 1.79, "asymmetry": 0.26, "isotope": "17O", "quadrupole_coupling_size_MHz": 1.11, "highest_NQR_line_MHz": 0.328}, "O6": {"Vzz_1e21_V_per_m2": 3.23, "asymmetry": 0.35, "isotope": "17O", "quadrupole_coupling_size_MHz": 2.0, "highest_NQR_line_MHz": 0.587}, "O7": {"Vzz_1e21_V_per_m2": 11.1, "asymmetry": 0.34, "isotope": "17O", "quadrupole_coupling_size_MHz": 6.85, "highest_NQR_line_MHz": 2.01}, "O8": {"Vzz_1e21_V_per_m2": -5.8, "asymmetry": 0.67, "isotope": "17O", "quadrupole_coupling_size_MHz": 3.59, "highest_NQR_line_MHz": 1.0}}}, "ground_state": {"method": "r²SCAN", "program": "dft", "energy_above_hull_meV_per_atom": 0, "magnetic_order": "none"}, "notes_on_the_results": {"notes": ["By Löwdin's projections, Bi's p orbital along the axis of Vzz holds 0.53 electrons, and the two across it 0.48 each on average. These counts move charge from anions to cations, so they compare only between sites with like neighbours, and to about 0.03 electron. In our tests an imbalance of under 0.2 electron followed the gradient poorly.", "Where the asymmetry is near 1, Vzz's sign and axis say little.", "The remaining notes are on the crystal's structure and ground state.", "The ground state's band edges weren't searched for again with spin–orbit coupling, so its gap with that may be too wide.", "Without spin–orbit coupling, a wide gap in r²SCAN of an oxide of Bi is typically within about 10% of the measured edge of absorption."]}, "run_times": {"this_property": ["r²SCAN single point with electric field gradients (46 atoms, 81 k-points, 800 eV cutoff): 90 s on 16 vCPUs (AMD EPYC).", "r²SCAN single point (46 atoms, 81 k-points): 38 s on 16 vCPUs (AMD EPYC).", "Together these used 34 vCPU-minutes."]}}